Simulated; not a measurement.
{"formula": "La10Y9S27", "space_group": "C2/m", "property": "relaxed structure and formation energy", "method": {"name": "r²SCAN", "program": "dft", "known_error": "On compounds other than oxides and halides in our tests, it missed measured formation enthalpies by 0.06 eV per atom and volumes by 1.6% on average. Its competing phases and elements may have used any of our builds. Put on one zero, their energies agreed within 0.13 meV per atom in nine of ten, but about one magnetic run in fifty ended in another state."}, "notes": ["A learned potential took the relaxation's first steps, and DFT finished it. No distortion of lower symmetry was looked for, except any that an order of spins or orbitals brings, so the crystal may be unstable against one.", "The hull is built from a list of measured and predicted phases of these elements, in the same method. Most of those were relaxed by a learned potential and then loosely by DFT, which in a few left the potential's cell as it was.", "In our tests the cohesive energies of 22 transition metals missed by 0.4 eV per atom on average, and a compound carries its elements' errors in proportion.", "The states at the Fermi level are averaged over about 0.1 eV.", "A label such as La1 counts that element's sites, in the structure's order.", "The formation energy is relative to double hcp La, hcp Y (ferromagnetic in r²SCAN, unlike the real metal; the moments lower that metal by about 40 meV per Y atom) and orthorhombic S₈.", "Our list of phases has no other structure of this formula, so none was compared."], "structure": {"cell": {"a": 29.973, "b": 3.964, "c": 21.979, "beta": 122.19}, "sites": [["La", "4i", 0.0434, 0, 0.6934], ["La", "4i", 0.1159, 0, 0.3909], ["La", "4i", 0.129, 0, 0.2099], ["La", "4i", 0.1813, 0, 0.8968], ["La", "4i", 0.1993, 0, 0.7199], ["Y", "2a", 0, 0, 0], ["Y", "4i", 0.1798, 0, 0.076], ["Y", "4i", 0.2477, 0, 0.5869], ["Y", "4i", 0.4264, 0, 0.4716], ["Y", "4i", 0.4737, 0, 0.1405], ["S", "2c", 0, 0, 0.5], ["S", "4i", 0.0261, 0, 0.2356], ["S", "4i", 0.0753, 0, 0.9634], ["S", "4i", 0.1409, 0, 0.5529], ["S", "4i", 0.2466, 0, 0.3198], ["S", "4i", 0.2846, 0, 0.1693], ["S", "4i", 0.2994, 0, 0.9933], ["S", "4i", 0.3016, 0, 0.5159], ["S", "4i", 0.3221, 0, 0.8404], ["S", "4i", 0.356, 0, 0.6855], ["S", "4i", 0.3929, 0, 0.3318], ["S", "4i", 0.4053, 0, 0.1859], ["S", "4i", 0.4517, 0, 0.8977], ["S", "4i", 0.4591, 0, 0.6149]], "relaxed_in": "r²SCAN", "before_relaxation": {"source": "a guess, made by putting other elements into another crystal's structure, and relaxing or resizing it with learned potentials", "space_group": "C2/m", "cell": {"a": 30.032, "b": 3.974, "c": 22.04, "beta": 122.06}, "sites": [["La", "4i", 0.043, 0, 0.6933], ["La", "4i", 0.1163, 0, 0.3908], ["La", "4i", 0.129, 0, 0.2106], ["La", "4i", 0.1808, 0, 0.8964], ["La", "4i", 0.1989, 0, 0.7184], ["Y", "2a", 0, 0, 0], ["Y", "4i", 0.1793, 0, 0.0756], ["Y", "4i", 0.2468, 0, 0.5859], ["Y", "4i", 0.4265, 0, 0.4721], ["Y", "4i", 0.474, 0, 0.1408], ["S", "2c", 0, 0, 0.5], ["S", "4i", 0.0263, 0, 0.2356], ["S", "4i", 0.0753, 0, 0.9629], ["S", "4i", 0.1409, 0, 0.5527], ["S", "4i", 0.2469, 0, 0.3202], ["S", "4i", 0.2841, 0, 0.1687], ["S", "4i", 0.2992, 0, 0.9931], ["S", "4i", 0.3015, 0, 0.5161], ["S", "4i", 0.3219, 0, 0.8403], ["S", "4i", 0.3551, 0, 0.6857], ["S", "4i", 0.3931, 0, 0.3324], ["S", "4i", 0.4056, 0, 0.186], ["S", "4i", 0.4522, 0, 0.8986], ["S", "4i", 0.4591, 0, 0.6149]]}}, "values": {"formation_energy_eV_per_atom": -2.5, "energy_above_hull_meV_per_atom": 0, "cohesive_energy_eV_per_atom": 5.9, "band_gap_eV": 0.0, "states_at_fermi_level_per_eV_per_atom": 0.1, "unenhanced_sommerfeld_coefficient_mJ_per_K2_per_mol_of_atoms": 0.24, "density_g_per_cm3": 4.59, "volume_Å3_per_atom": 24.02, "magnetic_order": "none", "dimensions_of_bonding": 3, "is_polar": false, "nearest_neighbours_Å": {"Y–S": 2.67, "La–S": 2.88}, "neighbours": {"La1": "8 S (7 at 2.94 to 3.20 and 1 at 3.72 Å)", "La2": "8 S at 2.95 to 3.22 Å", "La3": "8 S (7 at 2.88 to 3.05 and 1 at 3.42 Å)", "La4": "7 S at 2.93 to 3.00 Å", "La5": "8 S at 2.97 to 3.19 Å", "Y1, Y2 and Y5": "6 S at 2.68 to 2.78 Å [YS₆ octahedron, angles 85 to 101°]", "Y3": "7 S at 2.77 to 2.87 Å", "Y4": "6 S at 2.67 to 2.78 Å [YS₆ octahedron, angles 87 to 96°]", "S1": "4 Y at 2.78 Å and 2 La at 3.72 Å", "S2 and S9": "2 Y at 2.70 to 2.72 Å (93 to 95° apart) and 3 La at 3.01 to 3.42 Å", "S3": "4 Y (2 at 2.77 and 2 at 2.78 Å)", "S4": "3 Y (2 at 2.67 and 1 at 2.87 Å) and 2 La at 3.11 and 3.22 Å", "S5 and S7": "2 Y at 2.77 to 2.79 Å and 3 La at 2.93 to 3.03 Å", "S6, S10, S11, S12 and S14": "1 Y at 2.68 to 2.78 Å and 4 La at 2.88 to 3.08 Å", "S8 and S13": "3 Y at 2.76 to 2.78 Å and 2 La at 2.97 to 3.05 Å"}, "shortest_distances_of_other_pairs_Å": {"La–Y": 3.9, "Y–Y": 3.9, "La–La": 3.96}, "lowest_mixture_of_other_formulas": [{"formula": "LaY2S4", "space_group": "Cmcm", "share_of_atoms": 0.406, "formation_energy_eV_per_atom": -2.444, "structure_is_from": "Alexandria"}, {"formula": "La2S3", "space_group": "Pnma", "share_of_atoms": 0.326, "formation_energy_eV_per_atom": -2.517, "structure_is_from": "the Materials Project"}, {"formula": "La4Y11S22", "space_group": "C2/m", "share_of_atoms": 0.268, "formation_energy_eV_per_atom": -2.46, "structure_is_from": "the Materials Project"}], "energy_above_that_mixture_meV_per_atom": -28}, "notes_on_the_results": {"notes": ["Through its 7 to 8 S, each La shares faces with 2 to 4 La and 0 to 1 Y, edges with 0 to 4 La and 3 to 6 Y, and corners with 3 to 8 La and 0 to 4 Y. Through its 6 to 7 S, each Y shares faces with 0 to 2 La, edges with 2 to 8 La and 2 to 6 Y, and corners with 0 to 4 La and 2 to 4 Y.", "The relaxed crystal is itself among the listed phases, one built by analogy with a form of La₁₀Er₉S₂₇.", "No lower state came from starting with parallel spins.", "Its Fermi level lies about 1.1 eV above a gap of about 1.0 eV, with 3 electrons between them for every 46 atoms."]}, "run_times": {"relaxation_and_ground_state": ["The learned potential PET-MAD, first guess at the structure, which DFT may not use (46 atoms): 13 s on 4 vCPUs (AMD EPYC).", "r²SCAN single point, 5 runs (46 atoms): from 22 s (45 k-points, light settings) to 80 s (90 k-points) on 16 vCPUs (Intel Xeon), summing to 4.3 min.", "r²SCAN relaxation (46 atoms, 60 k-points, 6 steps): 1.7 min on 16 vCPUs (Intel Xeon).", "r²SCAN single point with band energies (46 atoms, 60 k-points, bands at 88 k-points): 3.4 min on 16 vCPUs (Intel Xeon).", "Together these used 2.5 vCPU-hours."]}}